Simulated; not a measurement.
{"formula": "ScMn4Al8", "space_group": "I4/mmm", "property": "surface energy and work function", "of": {"face": "(1 0 1)", "terminations": ["Al, with Al at 0.25 Å and Mn2Al2 at 0.96 Å beneath it as cut", "ScMn2Al2, with Al at 1.23 Å beneath it as cut"]}, "method": {"name": "r²SCAN on a slab", "program": "dft", "known_error": "In our r²SCAN tests on four faces of Fe and Ni, work functions were 0.25 to 1.0 eV too low, and Fe's mean surface energy matched measurement; other magnets' are untested."}, "notes": ["The slab was started in the crystal's magnetic order, and no other was tried at the face.", "The surface stress is rough: in our test on one face of a metal, it went from 0.8 to 1.9 N/m with the mesh and the thickness.", "The moments are sizes, for each element's outermost atoms, however deep those lie. Each is within a sphere whose radius is about 0.4 of its atom's shortest bond, so a change in that bond at the face changes the value by that alone.", "The cut breaks 22.5 Al–Al (2.73 to 3.23 Å), 18.0 Mn–Al (2.55 to 2.65 Å), 11.2 Sc–Al (2.97 to 3.17 Å), 4.5 Mn–Mn (2.52 Å) and 4.5 Sc–Mn (3.35 Å) bonds per nm², for the two new faces together.", "The slab's two sides differ, so its energy and stress are their means, and any pair of numbers is in the order of the terminations.", "The slab is bare and stoichiometric. A learned potential (PET-OMat) chose its cut and starting positions, from which r²SCAN relaxed it, with its middle held. A reconstruction may have been missed, and no other thickness was tried.", "The remaining notes are on the crystal's structure and ground state.", "r²SCAN can give a metal moments that are too large, or that the real one lacks, and can choose the wrong order."], "caution": "The crystal's structure or ground state is in some doubt; see the notes after the results.", "structure": {"cell": {"a": 8.785, "c": 5.046}, "sites": [["Sc", "2a", 0, 0, 0], ["Mn", "8f", 0.25, 0.25, 0.25], ["Al", "8i", 0.338, 0, 0], ["Al", "8j", 0.2814, 0.5, 0]], "relaxed_in": "r²SCAN", "starting_structure": "a measured one from the Crystallography Open Database", "slab": {"atoms": 78, "thickness_A": 13.1, "surface_cell": {"a": 8.79, "b": 10.13, "gamma": 90.0}}}, "values": {"mean_surface_energy_J_per_m2": 1.68, "work_function_eV": [4.39, 4.0], "mean_tensile_surface_stress_averaged_over_directions_N_per_m": -0.1, "outer_atoms_move_out_from_slab_middle_A": [{"Al": -0.11}, {"Mn": 0.18, "Sc": -0.23, "Al": -0.02}], "moment_within_spheres_of_topmost_atoms_μB": [{"Mn": 3.06}, {"Mn": 3.95}], "their_moment_within_spheres_in_the_crystal_μB": [{"Mn": 2.6}, {"Mn": 2.6}]}, "ground_state": {"method": "r²SCAN", "program": "dft", "energy_above_hull_meV_per_atom": 17, "magnetic_order": "antiferromagnetic"}, "notes_on_the_results": {"notes": ["Another cut of this face gives 1.68 J/m², as the mean of its two sides.", "The remaining notes are on the crystal's structure and ground state.", "Against the structure on which the magnetic orders were first compared, the lowest one's relaxation strains the crystal by up to 2.7% and shifts atoms by up to 0.04 Å."]}, "run_times": {"this_property": ["The learned potential PET-OMat, first guess at the structure, which DFT may not use (26 atoms): 14 s on 4 vCPUs (Intel Xeon).", "The learned potential PET-OMat, screening and relaxations of candidate slabs, 4 runs: from 58 s (at most 96 atoms, 1 face) to 3.9 min (at most 191 atoms, 6 faces) on 16 vCPUs (AMD EPYC), summing to 7.6 min.", "r²SCAN relaxation in a fixed cell, 5 runs (spin-polarised, cell with vacuum, 5 steps): from 2.7 min (52 atoms, 24 k-points) to 9.2 min (78 atoms, 20 k-points) on 16 vCPUs, summing to 21 min.", "r²SCAN single point, 3 runs (spin-polarised): from 6 s (26 atoms, 630 k-points) to 10 s (78 atoms, 42 k-points, cell with vacuum) on one H100 GPU, summing to 25 s.", "r²SCAN single point (26 atoms, 616 k-points, spin-polarised): 6.1 min on 4 vCPUs (Intel Xeon 6975P-C).", "r²SCAN single point, 4 runs (spin-polarised): from 59 s (52 atoms, 55 k-points, cell with vacuum) to 5.3 min (78 atoms, 42 k-points, cell with vacuum) on 16 vCPUs (AMD EPYC), summing to 8.4 min.", "Together these used 10 vCPU-hours and 25 s of an H100.", "These runs were for 5 cuts of its faces together."]}}